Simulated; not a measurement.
{"formula": "Ba2SnS3F2", "space_group": "Pnma", "property": "orbital make-up of the electronic states", "method": {"name": "r²SCAN, with Löwdin's projections of the states", "program": "our DFT code", "known_error": "In our tests on 61 crystals, our DFT code and VASP agreed within 0.05 eV on a centre and 1 point on a share nine times in ten, but another choice of orbitals often changes a share by 10 to 60% of itself, and typically moves a centre by 0.1 eV, or by 0.3 for an early metal's d and 0.7 for a metal's p."}, "notes": ["Our DFT code projects the states on free atoms' orbitals, made orthogonal by Löwdin's method, and our own script averages over energy, so counts and shares are approximate.", "A shell's centre is the mean energy of the middle 80% of its filled states, over all its element's atoms, and its marks are the means around their 10% and 90% points. Its count includes its share of the bonds, so a formally empty shell has one too.", "Energies are from the valence-band top, and states are counted down to −12 eV, or −17 for Ba 5p and Sn 5s. A shell may have gaps between its marks, so its centre is a mean and needn't be a level. Weight in a distant band can pull a mark far out, and the centre too.", "The shares of the highest filled and the lowest empty state are means over any states that are degenerate with them. Those within 0.3 eV can differ, since a flatter band nearby can outweigh that state.", "The rest of the states lies in shells that aren't named, such as most elements' outer s, or in no orbital, as between the atoms. Most metals' empty p shells aren't projected on, so their neighbours' counts and shares take in part of that weight.", "The empty d shell of Ba is projected on for the shares, and not for the counts.", "The d shell of Ba is wide enough to take in part of the neighbours' states, so its weight in the filled states can be too high.", "These states are calculated without spin–orbit coupling, which would split Ba 5p and Sn 5p.", "The remaining notes are on the crystal's structure and ground state.", "The gap in r²SCAN is typically 20 to 30% too narrow, by our tests."], "caution": "Some of these results are doubtful; see the notes after them.", "structure": {"cell": {"a": 6.255, "b": 19.333, "c": 6.361}, "sites": [["Ba", "8d", 0.247, 0.076, -0.0025], ["Sn", "4c", 0.3431, 0.25, 0.5838], ["S", "4c", 0.2368, 0.25, 0.9584], ["S", "8d", 0.2568, 0.6373, -0.0159], ["F", "8d", 0.0009, 0.4993, 0.2528]], "relaxed_in": "r²SCAN", "starting_structure": "a measured one from the Crystallography Open Database"}, "values": {"filled_shells": {"Ba 5p": {"electrons_per_atom": 6.0, "centre_eV": -10.99, "lower_mark_eV": -11.5, "upper_mark_eV": -10.1}, "Sn 5s": {"electrons_per_atom": 1.2, "centre_eV": -7.75, "lower_mark_eV": -12.9, "upper_mark_eV": -5.1}, "Sn 5p": {"electrons_per_atom": 1.8, "centre_eV": -4.51, "lower_mark_eV": -11.7, "upper_mark_eV": -1.8}, "S 3p": {"electrons_per_atom": 4.9, "centre_eV": -1.29, "lower_mark_eV": -3.9, "upper_mark_eV": -0.3}, "F 2p": {"electrons_per_atom": 5.8, "centre_eV": -3.45, "lower_mark_eV": -3.8, "upper_mark_eV": -3.0}}, "shares_within_0.3_eV_of_the_valence_band_top_percent": {"S 3p": 92, "Ba 5d": 5, "F 2p": 1, "the rest": 2}, "shares_within_0.3_eV_of_the_conduction_band_bottom_percent": {"S 3p": 44, "Sn 5s": 33, "Ba 5d": 5, "Sn 5p": 3, "F 2p": 1, "the rest": 14}, "shares_of_the_highest_filled_state_percent": {"S 3p": 95, "Ba 5d": 1, "F 2p": 1, "the rest": 2}, "shares_of_the_lowest_empty_state_percent": {"S 3p": 41, "Sn 5s": 30, "Ba 5d": 1, "Sn 5p": 1, "the rest": 27}}, "ground_state": {"method": "r²SCAN", "program": "our DFT code", "energy_above_hull_meV_per_atom": 0, "magnetic_order": "none"}, "notes_on_the_results": {"notes": ["What a shell has below the lowest energy that is counted, as in the 2s bands of N, O and F, is left out, so its count can be short. That limit may run through a band here, so the marks and centres of Sn 5p may depend on it.", "The highest energy at which Ba 5p holds most of the states is −10.38 eV, and the next band begins 4.05 eV above that."]}, "run_times": {"this_property": ["Our DFT code, r²SCAN single point with density of states, 2 runs (32 atoms, 48 k-points, 243-point k-mesh for the density of states): 58 to 65 s each on 16 vCPUs (AMD EPYC).", "Of these, the runs added for the analysis of the shells (methods run: r²SCAN) used 17 vCPU-minutes.", "Of these, the runs added for the analysis of the band edges (methods run: r²SCAN) used 15 vCPU-minutes.", "A calculation may also rest on runs that weren't added for it."]}}